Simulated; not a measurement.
{"formula": "Pt2Ge", "space_group": "P4/nmm", "property": "orbital make-up of the electronic states", "method": {"name": "r²SCAN, with Löwdin's projections of the states", "program": "our DFT code", "known_error": "In our tests on 61 crystals, our DFT code and VASP agreed within 0.05 eV on a centre and 1 point on a share nine times in ten, but another choice of orbitals often changes a share by 10 to 60% of itself, and typically moves a centre by 0.1 eV, or by 0.3 for an early metal's d and 0.7 for a metal's p."}, "notes": ["Our DFT code projects the states on free atoms' orbitals, made orthogonal by Löwdin's method, and our own script averages over energy, so counts and shares are approximate.", "A shell's centre is the mean energy of the middle 80% of its filled states, over all its element's atoms, and its marks are the means around their 10% and 90% points. Its count includes its share of the bonds, so a formally empty shell has one too.", "Energies are from the Fermi level, and states are counted down to −12 eV, or −17 for Ge 4s and Ge 4p. A shell may have gaps between its marks, so its centre is a mean and needn't be a level. Weight in a distant band can pull a mark far out, and the centre too.", "Densities of states are of both spins, and are converged to about 5%, except beside narrow peaks and in dips. Those at the Fermi level are averaged over about 0.1 eV, so beside a steep edge they take in its tail.", "The rest of the states lies in shells that aren't named, such as most elements' outer s, or in no orbital, as between the atoms. Most metals' empty p shells aren't projected on, so their neighbours' counts and shares take in part of that weight.", "These states are calculated without spin–orbit coupling, which would split Pt 5d."], "values": {"filled_shells": {"Pt 5d": {"electrons_per_atom": 9.0, "centre_eV": -3.85, "lower_mark_eV": -6.6, "upper_mark_eV": -1.7}, "Ge 4s": {"electrons_per_atom": 1.4, "centre_eV": -10.1, "lower_mark_eV": -11.9, "upper_mark_eV": -2.9}, "Ge 4p": {"electrons_per_atom": 2.7, "centre_eV": -5.36, "lower_mark_eV": -7.7, "upper_mark_eV": -1.8}}, "states_at_the_fermi_level_per_eV_per_atom": 0.16, "mean_states_per_eV_per_atom_in_ranges_from_the_fermi_level": {"−1.5 to 0 eV": 0.34, "−0.3 to 0 eV": 0.15, "0 to 0.3 eV": 0.18, "0 to 1.5 eV": 0.42}, "shares_at_the_fermi_level_percent": {"Pt 5d": 53, "Ge 4p": 20, "Ge 4s": 10, "the rest": 18}, "states_at_the_fermi_level_per_eV_per_atom_of_its_element": {"Pt 5d": 0.13, "Ge 4s": 0.047, "Ge 4p": 0.096}}, "structure": {"origin_choice": 2, "cell": {"a": 3.859, "c": 6.393}, "sites": [["Pt", "2a", 0.75, 0.25, 0], ["Pt", "2c", 0.25, 0.25, 0.3675], ["Ge", "2c", 0.25, 0.25, 0.7376]], "relaxed_in": "r²SCAN", "starting_structure": "a calculated one from the Alexandria database"}, "ground_state": {"method": "r²SCAN", "program": "our DFT code", "energy_above_hull_meV_per_atom": 112, "magnetic_order": "none"}, "notes_on_the_results": {"notes": ["Within 1.5 eV of the Fermi level the density of states, per eV and atom and averaged over about 0.1 eV, is highest (0.71) at the lower end of that range. Within 1.5 eV of the Fermi level it is lowest (0.15) at −0.20 eV.", "The remaining notes are on the crystal's structure and ground state.", "The crystal lies 112 meV per atom above another structure of this formula, one built by analogy with a form of Pt₂Si, in space group I4/mmm."]}, "run_times": {"this_property": ["Our DFT code, r²SCAN single point with density of states (6 atoms, 486 k-points, 3,179-point k-mesh for the density of states): 32 s on 4 vCPUs (AMD EPYC)."]}}